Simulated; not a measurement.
{"formula": "ZrCo2Si2", "space_group": "I4/mmm", "property": "relaxed structure and formation energy", "method": {"name": "r²SCAN", "program": "dft", "known_error": "On alloys and other crystals with few anions or none in our tests, it missed measured formation enthalpies by 0.05 eV per atom and volumes by 1.5% on average."}, "notes": ["A learned potential took the relaxation's first steps, and DFT finished it. No distortion of lower symmetry was looked for, except any that an order of spins or orbitals brings, so the crystal may be unstable against one.", "The hull is built from a list of measured and predicted phases of these elements, in the same method. Most of those were relaxed by a learned potential and then loosely by DFT, which in a few left the potential's cell as it was.", "In our tests the cohesive energies of 22 transition metals missed by 0.4 eV per atom on average, and a compound carries its elements' errors in proportion.", "The states at the Fermi level are averaged over about 0.1 eV.", "The formation energy is relative to ω-Zr (lower in r²SCAN than its usual form), ferromagnetic fcc Co (lower in r²SCAN than its usual form) and diamond Si.", "Our list of phases has no other structure of this formula, so none was compared.", "r²SCAN puts the magnetic metals Cr, Fe and Co too low in energy beside many of their compounds, so one that has been made can seem unstable, most of all where that element is among its competing phases. In our tests, the formation energies of CoSb, Co₂P, Zr₂Co, HfCo₂, FeGe, FeSi and Cr₃Si lay about 0.1 to 0.2 eV per atom above measured ones, but those of Pt's alloys with Cr or Fe (CrPt₃, FePt, FePt₃ and Fe₃Pt) lay about as far below."], "structure": {"cell": {"a": 3.72, "c": 9.598}, "sites": [["Zr", "2a", 0, 0, 0], ["Co", "4d", 0, 0.5, 0.25], ["Si", "4e", 0, 0, 0.3772]], "relaxed_in": "r²SCAN", "before_relaxation": {"source": "a calculated one from the Materials Project", "space_group": "I4/mmm", "cell": {"a": 3.718, "c": 9.609}, "sites": [["Zr", "2a", 0, 0, 0], ["Co", "4d", 0, 0.5, 0.25], ["Si", "4e", 0, 0, 0.3773]]}}, "values": {"formation_energy_eV_per_atom": -0.744, "energy_above_hull_meV_per_atom": 0, "cohesive_energy_eV_per_atom": 5.64, "band_gap_eV": 0.0, "states_at_fermi_level_per_eV_per_atom": 0.41, "unenhanced_sommerfeld_coefficient_mJ_per_K2_per_mol_of_atoms": 0.98, "density_g_per_cm3": 6.63, "volume_Å3_per_atom": 13.28, "magnetic_order": "none", "dimensions_of_bonding": 3, "is_polar": false, "nearest_neighbours_Å": {"Co–Si": 2.22, "Zr–Si": 2.88}, "neighbours": {"Zr": "8 Si at 2.88 Å, 8 Co at 3.04 Å and 4 Zr at 3.72 Å [2 more Si at 3.62 Å]", "Co": "4 Si at 2.22 Å, 4 Co at 2.63 Å and 4 Zr at 3.04 Å [distorted cuboctahedron]", "Si": "4 Co at 2.22 Å, 1 Si at 2.36 Å and 4 Zr at 2.88 Å"}, "lowest_mixture_of_other_formulas": [{"formula": "Zr3Co4Si4", "space_group": "Immm", "share_of_atoms": 0.733, "formation_energy_eV_per_atom": -0.764, "structure_is_from": "Alexandria"}, {"formula": "CoSi", "space_group": "P2_13", "share_of_atoms": 0.267, "formation_energy_eV_per_atom": -0.479, "structure_is_from": "the Materials Project"}], "energy_above_that_mixture_meV_per_atom": -57}, "notes_on_the_results": {"notes": ["The relaxed crystal is itself among the listed phases, one from the Materials Project, and the Materials Project or the COD lists a sample in its space group.", "No lower state came from starting with parallel or opposed spins."]}, "run_times": {"relaxation_and_ground_state": ["r²SCAN single point, 11 runs: from 8 s (5 atoms, 512 k-points, light settings) to 72 s (10 atoms, 256 k-points, spin-polarised, light settings) on 4 vCPUs (Intel Xeon), summing to 6.7 min.", "r²SCAN relaxation (5 atoms, 576 k-points, 5 steps): 14 s on 4 vCPUs (Intel Xeon 6975P-C).", "r²SCAN single point with band energies (5 atoms, 800 k-points, bands at 284 k-points): 8 s on 4 vCPUs (Intel Xeon 6975P-C).", "Together these used 28 vCPU-minutes."]}}